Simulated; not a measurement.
{"formula": "HoRh2", "space_group": "Fd-3m", "property": "relaxed structure and ground state", "method": {"name": "rVV10", "program": "VASP 6.6.1", "in_general": "The crystal is relaxed with density functional theory in VASP, a plane-wave PAW code, using rVV10, a nonlocal van der Waals functional, with spin. DFT starts from a learned potential's guess (PET-MAD or PET-OMat) where that lies near the starting structure, and from the starting structure too where the guess goes far. A few collinear magnetic orders are tried wherever a moment survives, and the relaxation keeps the starting symmetry unless such an order lowers it. All this is at 0 K, for perfectly ordered crystals, without zero-point energy, spin–orbit coupling or a Hubbard U. VASP gives the energies, forces and stresses, and our own optimiser moves the atoms and the cell, with the stress corrected for the finite cutoff.", "caveats": ["Holding 4f in the core can leave false steps in formation energy against La and Lu, which keep it in the valence. We haven't measured them in rVV10. A frozen 4f shell overstates the lanthanides' contraction. In our r²SCAN tests against measured cells, insulators' volumes were typically 2% too large with Pr or Nd and 1 to 2% too small with Dy to Tm, against 0.5% too large with Y, La or Lu.", "Our PAW files hold the 4f electrons of Ho in the core, as those of a trivalent ion, so its 4f moments and levels are left out unless a method treats that shell by name."]}, "notes": ["Ho is calculated as trivalent, with its 4f electrons held in the core, so their moment and levels are left out.", "Holding 4f in the core can leave false steps in formation energy against La and Lu, which keep it in the valence. We haven't measured them in rVV10. A frozen 4f shell overstates the lanthanides' contraction. In our r²SCAN tests against measured cells, insulators' volumes were typically 2% too large with Pr or Nd and 1 to 2% too small with Dy to Tm, against 0.5% too large with Y, La or Lu."], "values": {"volume_Å3_per_atom": 18.14, "density_g_per_cm3": 11.31, "formation_energy_eV_per_atom": -0.741, "band_gap_eV": 0.0, "magnetic_order_without_4f_moments": "none"}, "structure": {"origin_choice": 2, "cell": {"a": 7.579}, "sites": [["Ho", "8a", 0.125, 0.125, 0.125], ["Rh", "16d", 0.5, 0.5, 0.5]], "relaxed_in": "rVV10", "starting_structure": "a measured one from the Crystallography Open Database", "before_relaxation": {"space_group": "Fd-3m", "origin_choice": 2, "cell": {"a": 7.425}, "sites": [["Ho", "8a", 0.125, 0.125, 0.125], ["Rh", "16d", 0.5, 0.5, 0.5]]}}, "measured": ["Measured at an unlisted temperature: a = 7.425 Å (Loebich and Raub, Journal of the Less-Common Metals 46, 1, 1976; COD 1522391). The relaxed volume is 6.3% larger."], "notes_on_the_results": {"notes": ["Relaxed HoRh₂: space group Fd-3m, 6 atoms in the primitive cell, 18.14 Å³ per atom, 11.31 g/cm³", "Neighbours: Ho has 12 Rh at 3.14 Å and 4 Ho at 3.28 Å. Rh has 6 Rh at 2.68 Å and 6 Ho at 3.14 Å [icosahedron].", "Formation energy: −0.741 eV per atom, from hcp Ho (space group P6_3/mmc) and fcc Rh (space group Fm-3m).", "Magnetism: no moments. No lower state came from starting with parallel spins. Ho's 4f moment is left out, since its 4f electrons are held in the core.", "Band gap (rVV10): none, so it is a metal. The density of states at the Fermi level, averaged over about 0.1 eV, is 0.55 per eV per atom."]}, "run_times": {"this_calculation": ["VASP, rVV10 single point, 4 runs (6 atoms): from 28 s (6×6×6 k-mesh, light settings) to 50 s (6×6×6 k-mesh, spin-polarised, light settings) on 16 vCPUs (AMD EPYC), summing to 2.3 min.", "The learned potential PET-OMat, finite-difference Hessian to precondition DFT's relaxation (6 atoms): 8 s on 4 vCPUs (Intel Xeon).", "VASP, rVV10 relaxation (6 atoms, 6×6×6 k-mesh, 3 steps): 76 s on 16 vCPUs (AMD EPYC).", "VASP, rVV10 single point with band energies (6 atoms, 432 k-points, bands at 45 k-points): 57 s on 16 vCPUs (AMD EPYC).", "Together these used 73 vCPU-minutes."]}}